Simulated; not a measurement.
{"material": "amorphous Ge₃₅Sb₁₄Se₂₉Te₂₂", "nominal_atomic_percent": {"Ge": 35.0, "Sb": 14.0, "Se": 29.0, "Te": 22.0}, "how_its_cells_were_made": "A learned potential (a NEP) cooled 6 melts of about 100 atoms (starting temperature 1200 K) at 0.7 K/ps, under 0.3 GPa, and another, PET-MAD, annealed them. VASP, in r²SCAN+rVV10 without spin, then relaxed each glass's atoms and volume at 0 K. The melts were cooled under a load, which was chosen to bring six trial glasses near their measured densities. So fast a quench leaves more disorder than a real glass has, and the composition may really crystallise or unmix.", "cell": "Number 5 of 6. One cell's values scatter about the glass's.", "atoms_in_the_cell": {"Ge": 35, "Sb": 14, "Se": 29, "Te": 22}, "structure": {"method": "A learned potential's quench, last relaxed in r²SCAN+rVV10 by our DFT code.", "cubic_cell_side_angstrom": 14.334, "positions_angstrom": {"Ge": [[6.29, 4.47, 0.61], [7.59, 1.42, 11.6], [2.04, 6.14, 12.06], [2.65, 10.2, 10.06], [12.82, 1.06, 3.28], [5.19, 2.19, 0.31], [13.2, 8.92, 8.84], [4.66, 3.45, 11.45], [9.91, 6.53, 2.32], [3.17, 5.47, 14.16], [8.27, 11.81, 5.26], [12.06, 9.76, 5.4], [3.67, 2.88, 3.62], [1.43, 9.67, 6.62], [8.31, 8.43, 11.7], [2.06, 2.29, 7.21], [7.03, 8.99, 3.22], [2.83, 7.41, 4.14], [10.24, 14.12, 12.51], [2.83, 2.95, 14.22], [13.73, 6.15, 6.44], [6.19, 7.12, 11.82], [5.12, 10.55, 2.94], [13.34, 3.26, 4.44], [11.91, 9.02, 10.99], [5.15, 7.45, 9.53], [9.75, 10.3, 8.62], [14.29, 4.47, 1.18], [11.83, 4.78, 8.28], [12.96, 7.33, 14.2], [5.12, 11.56, 5.23], [7.65, 4.33, 4.01], [0.03, 13.64, 2.42], [1.28, 11.3, 4.25], [12.82, 1.76, 7.72]], "Sb": [[5.23, 13.21, 8.33], [3.38, 13.63, 12.12], [9.54, 0.59, 1.59], [6.36, 12.45, 1.55], [5.76, 2.06, 9.36], [5.45, 3.84, 7.01], [10.71, 0.7, 9.0], [6.54, 7.54, 5.49], [10.28, 6.86, 10.85], [8.91, 9.51, 14.19], [8.72, 11.05, 2.74], [0.9, 11.54, 13.95], [4.8, 7.78, 14.06], [13.24, 3.79, 13.02]], "Se": [[12.7, 9.53, 13.15], [7.67, 9.65, 9.68], [3.93, 1.57, 5.69], [1.3, 2.55, 1.76], [3.41, 12.13, 6.8], [2.13, 13.49, 3.49], [0.01, 13.94, 0.05], [6.8, 10.42, 6.59], [5.9, 0.37, 13.21], [12.69, 5.01, 2.9], [11.76, 1.91, 1.28], [1.49, 6.32, 1.3], [13.84, 10.91, 7.75], [5.1, 1.25, 2.47], [3.49, 0.68, 9.14], [11.56, 3.26, 6.13], [7.61, 7.54, 1.32], [9.23, 5.99, 4.65], [13.82, 3.5, 9.01], [6.64, 10.73, 13.88], [11.03, 11.16, 10.43], [8.31, 3.61, 1.83], [13.9, 6.16, 11.99], [8.46, 13.48, 11.06], [7.61, 2.88, 5.92], [13.52, 11.49, 2.96], [9.42, 1.89, 13.34], [3.41, 12.2, 14.28], [4.07, 8.43, 6.01]], "Te": [[4.92, 11.62, 10.77], [9.75, 3.27, 9.41], [0.09, 8.14, 4.67], [2.55, 8.76, 12.46], [7.05, 5.9, 8.39], [3.42, 5.33, 9.92], [6.6, 13.8, 5.14], [1.2, 4.38, 5.36], [11.12, 8.84, 2.99], [10.54, 12.56, 0.21], [10.64, 0.11, 4.35], [0.24, 0.4, 6.43], [0.9, 12.09, 11.12], [12.41, 0.37, 11.23], [7.04, 4.62, 12.24], [1.36, 2.62, 12.09], [10.95, 8.12, 7.5], [10.39, 12.1, 6.72], [10.55, 6.15, 13.58], [5.3, 5.48, 3.79], [2.69, 9.69, 2.45], [0.8, 7.24, 8.48]]}}, "density": {"method": "The volume that VASP's r²SCAN+rVV10 gave after the learned potential's quench.", "known_error": "It was about 4% under the measured density in 32 chalcogenide glasses and films.", "g_per_cm3": 5.27}, "thermal_conductivity": {"method": "Calculated by the harmonic theory of Allen and Feldman, in r²SCAN+rVV10 without spin, by our plane-wave PAW DFT code. That relaxed the cell's atoms again at its volume, to 0.003 eV/Å, and found its force constants by perturbation theory, at 300 eV and Γ. They were interpolated to 4×4×4 wavevectors, with the long-ranged forces of the Born charges. A mode's diffusivity sums its couplings to the others by the heat flux, and we gave that sum's delta function a Gaussian's standard deviation of 0.35 meV, which is four spacings of the lower half of the modes. The modes have Bose–Einstein statistics, and the structure is frozen at every temperature. Anharmonicity, the long free paths of sound waves, any electrons' heat and a film's interfaces are left out.", "known_error": "It usually reads low, and it failed its check on changes. For about 35 chalcogenide glasses and films at room temperature, it gave a median of about 0.75 of the measured value, and 0.6 to 1.15 for eight in ten. Most bulk selenides read about 0.7, as did Ge₂Sb₂Te₅, the best-measured film, while one laboratory's films and two Te-rich glasses mostly read high. It followed the changes among bulk Ge–Ga–Se glasses, but among like tellurides it did worse than assuming none. Other temperatures are unchecked, and many such glasses soften or crystallise below 600 K.", "at_300_k_w_per_m_k": 0.166, "along_x_y_and_z_at_300_k_w_per_m_k": [0.157, 0.155, 0.186], "by_temperature_w_per_m_k": {"100 K": 0.153, "150 K": 0.161, "200 K": 0.164, "250 K": 0.165, "300 K": 0.166, "400 K": 0.167, "500 K": 0.167, "600 K": 0.167}}, "dielectric_response": {"method": "Perturbation theory in r²SCAN+rVV10 by our DFT code, on one shifted k-point, with the ions' part from the harmonic modes at Γ. One soft mode can dominate that part in a cell.", "known_error": "These weren't checked against measurements, and defect levels in a quenched cell's gap can inflate them. In 99 chalcogenide cells the electronic constant was a median 6% above that of a method in VASP, and the static one 9%. In this cell, the program warned that the k-points may be too few for this response.", "electronic_dielectric_constant": 15.1, "static_dielectric_constant": 28.1, "mean_born_charges_e": {"Ge": 1.94, "Sb": 2.35, "Se": -2.18, "Te": -1.71}}, "run_times": ["r²SCAN+rVV10 relaxation, perturbation theory with a field and Allen–Feldman sums in our DFT code (100 atoms): 1,047 s on 16 vCPUs (AMD EPYC)."]}